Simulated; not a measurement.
{"film": "amorphous InGaZnO₄ of low density (5.53 g/cm³)", "defect": "an oxygen vacancy", "method": "Plane-wave PAW DFT in VASP 6.6.1, with the potentials In_d, Ga_d_GW, Zn, O and H, at 450 eV, in a periodic amorphous cell of about 72 metal atoms, made self-consistent at the one k-point (¼, ¼, ¼). Each run begins with a rough one in PBEsol, which in a charged cell gives a BRMIX warning, as it starts from neutral atoms. Every run is a single point at a structure that r²SCAN relaxed in our DFT code, in a cell that a learned potential had quenched. A defect's structure is a minimum from a search about one site. It needn't be the lowest there, nor its charge the stable one. The cell has one defect for about 100 O, and a uniform background cancels any charge. Its O are matched to the perfect film's by the least movement, which also names any vacant site, and a distance from the defect is from the nearest of that site and its H. The O K edge is the absorption of X-rays by one O's 1s electron, in the dipole approximation, as the mean of three polarisations. The cell is made self-consistent, without spin, with a whole 1s electron or half of one taken from that O and from the cell, in the meta-GGA r²SCAN or LAK. With that density held, the empty levels are found at four special k-points. A line's energy is its level, plus the cost in total energy of the whole hole in the same functional, plus one constant for each method, which puts crystalline ZnO's highest peak at 537.6 eV, the median of seven published spectra, which span 1.1 eV. Lines are Gaussians, 1 eV wide at half height, and there are no vibrations or excitations of a second electron. Everything is for 528 to 548 eV. The edge is where the cross-section first reaches 0.25 Mb, the mean energy is weighted by it, and a peak is a maximum that stands out by 3% of the highest. An initial-state shift is the depth of r²SCAN's 1s level with no hole, less the mean in the perfect cell. For that, the levels of the half of the atoms that lie furthest from the defect are aligned with the perfect cell's. The O is the hydroxyl's, or at a vacancy the one within 4 Å whose level the vacancy changes most, up or down. It's compared with the O at the same site of the perfect film. A film's spectrum would be the mean over all its O. In, Ga and Zn count as bonded to O within 2.65, 2.35 and 2.5 Å, and to H within 2.45, 2.2 and 2.25, and H to O within 1.3.", "film's_making": "The film is modelled by 8 cubic, periodic and stoichiometric cells of 168 atoms, with no surface and no hydrogen of their own. A learned potential cooled each from a melt, at 10 K/ps from 1,900 to 700 K, in a swollen box that it then released, which left it less dense, with wider voids. r²SCAN relaxed the cells to zero pressure, though a cube keeps a shear stress of about 1 GPa, and aged them: it put a vacancy (neutral, and +2) or a proton at each O, or a hydride beside each metal atom, relaxed, undid that and relaxed again, and kept any form that was over 0.04 eV lower with no O–O or metal–metal bond. A wider search can still find lower ones. A sputtered or ALD film isn't made so, and its structure may differ.", "known_errors": "At three sites in r²SCAN with a whole hole, a 3×3×3 mesh in place of the four k-points changed the cross-section by 1% on average, and moved the edge and peaks by at most 0.1 eV, though a faint peak can come or go. No larger cell was tried, and no second code has repeated a spectrum.", "lab_check": "Six measured peaks of crystalline β-Ga₂O₃, In₂O₃ and Mg(OH)₂ were compared with our nearest ones. On the scale that we had fixed beforehand, from the highest peaks of ZnO and MgO, r²SCAN's with a whole hole were 1.0 eV off on average, or 30% of the peaks' spacing, which misses our bar of 15%. That matched different peaks of MgO, so after seeing the spectra we set the scale here on ZnO alone. On it the miss is 0.5 eV (15%) with a whole hole in either functional, which is no fresh test. Half a hole does as well on the oxides, but gives no separate first peak in the hydroxide. The heights weren't checked, and we found no measured spectrum of a film like these or of a defect.", "series": "O K edges: oxygen vacancies in amorphous InGaZnO₄ of low density (5.53 g/cm³)", "cell": {"name": "cell 2, site 116", "atoms_with_no_defect": "In24 Ga24 Zn24 O96", "side_Å": 12.94, "film's_density_g/cm³": 5.53}, "charge": "0", "metals_about_the_vacant_site_in_the_perfect_film": "In2GaZn", "atoms_within_4_Å_of_the_defect_or_described_below,_by_their_numbers_in_this_cell,_xyz_in_Å": "the vacant site: 0.00 0.00 0.00; Zn 64: -1.01 -1.11 -0.27; Ga 27: -0.03 0.23 1.60; In 19: 0.91 1.93 -0.78; O 113: 0.56 2.01 1.41; In 10: 2.15 -1.46 0.23; O 107: 1.49 -0.76 2.05; O 121: 2.63 0.60 -0.48; O 88: -1.64 -2.43 1.23; O 112: 2.08 -1.57 -1.86; O 143: 0.23 1.57 -2.85; O 80: -1.17 0.11 3.07; O 82: -1.96 -2.23 -1.46; O 159: 1.00 -3.26 0.42; O 103: -0.63 3.47 -0.82; Zn 54: -2.78 -1.19 2.30; Zn 69: -0.93 3.61 1.11", "O": "atom 82", "is": "the most changed O within 4 Å", "neighbours_(and_how_many_O_each_metal_has)": "Zn at 1.88 Å (2 O), Zn at 1.89 Å (4 O), In at 2.14 Å (5 O)", "from_the_defect_Å": 3.3, "in_the_perfect_film": "Zn at 1.82 Å (3 O), Zn at 1.90 Å (4 O), In at 2.14 Å (5 O)", "moved_from_there_Å": 0.31, "initial-state_shift_in_r²SCAN_eV": -0.21, "of_which_the_change_from_the_perfect_film_eV": -0.26, "absorption_in_the_perfect_film": {"cross-section_in_Mb_at_every_0.5_eV_from_528_eV": {"r²SCAN, whole hole": "0.00 0.00 0.00 0.00 0.00 0.03 0.11 0.23 0.48 0.90 1.19 1.15 0.91 0.68 0.63 0.63 0.61 0.67 0.66 0.51 0.42 0.43 0.44 0.43 0.41 0.35 0.32 0.33 0.42 0.53 0.60 0.63 0.57 0.52 0.48 0.47 0.46 0.44 0.42 0.43 0.43", "r²SCAN, half a hole": "0.00 0.00 0.00 0.00 0.01 0.04 0.11 0.23 0.41 0.66 1.04 1.30 1.15 0.88 0.82 0.80 0.81 0.87 0.78 0.61 0.56 0.55 0.54 0.53 0.47 0.41 0.37 0.40 0.49 0.58 0.65 0.68 0.66 0.59 0.56 0.56 0.55 0.52 0.50 0.49 0.48", "LAK, whole hole": "0.00 0.00 0.00 0.00 0.01 0.06 0.15 0.28 0.61 1.05 1.22 1.02 0.75 0.62 0.62 0.61 0.60 0.66 0.62 0.47 0.40 0.41 0.42 0.41 0.39 0.35 0.33 0.35 0.43 0.50 0.56 0.58 0.53 0.48 0.46 0.46 0.46 0.44 0.42 0.42 0.41"}, "peaks_in_eV_(and_Mb)": {"r²SCAN, whole hole": "533.1 (1.21), 536.7 (0.69), 543.4 (0.63)", "r²SCAN, half a hole": "533.5 (1.31), 536.5 (0.87), 543.6 (0.68)", "LAK, whole hole": "532.9 (1.22), 536.6 (0.67), 543.4 (0.58)"}, "edge_eV": {"r²SCAN, whole hole": 531.56, "r²SCAN, half a hole": 531.56, "LAK, whole hole": 531.41}, "mean_energy_eV": {"r²SCAN, whole hole": 538.69, "r²SCAN, half a hole": 538.85, "LAK, whole hole": 538.56}}, "absorption_with_the_defect": {"cross-section_in_Mb_at_every_0.5_eV_from_528_eV": {"r²SCAN, whole hole": "0.00 0.00 0.00 0.00 0.01 0.04 0.13 0.31 0.57 0.85 1.02 0.96 0.89 0.80 0.67 0.59 0.61 0.62 0.56 0.52 0.53 0.53 0.49 0.44 0.39 0.37 0.35 0.37 0.43 0.48 0.50 0.48 0.49 0.52 0.51 0.47 0.46 0.46 0.46 0.47 0.46", "r²SCAN, half a hole": "0.00 0.00 0.00 0.01 0.03 0.08 0.17 0.32 0.52 0.80 0.99 0.98 0.98 0.98 0.90 0.84 0.82 0.72 0.64 0.64 0.63 0.62 0.60 0.55 0.49 0.42 0.40 0.45 0.52 0.55 0.54 0.57 0.60 0.59 0.55 0.53 0.53 0.52 0.53 0.54 0.52", "LAK, whole hole": "0.00 0.00 0.00 0.00 0.01 0.05 0.16 0.38 0.68 0.93 1.03 0.95 0.87 0.76 0.64 0.58 0.59 0.58 0.51 0.46 0.47 0.49 0.47 0.42 0.37 0.35 0.35 0.37 0.42 0.46 0.47 0.47 0.49 0.51 0.49 0.46 0.46 0.45 0.45 0.45 0.43"}, "peaks_in_eV_(and_Mb)": {"r²SCAN, whole hole": "533.1 (1.02), 536.3 (0.63), 544.6 (0.52)", "r²SCAN, half a hole": "533.1 (1.00), 544.2 (0.60)", "LAK, whole hole": "532.9 (1.03), 544.5 (0.51)"}, "edge_eV": {"r²SCAN, whole hole": 531.36, "r²SCAN, half a hole": 531.29, "LAK, whole hole": 531.24}, "mean_energy_eV": {"r²SCAN, whole hole": 538.7, "r²SCAN, half a hole": 538.78, "LAK, whole hole": 538.57}}, "change_from_the_perfect_film_eV": {"edge": {"r²SCAN, whole hole": -0.2, "r²SCAN, half a hole": -0.27, "LAK, whole hole": -0.17}, "mean energy": {"r²SCAN, whole hole": 0.01, "r²SCAN, half a hole": -0.07, "LAK, whole hole": 0.01}}, "run_times": ["r²SCAN ground state, with core levels and field gradients, in VASP, 2 runs (167 to 168 atoms): 759 to 1,280 s each on 16 vCPUs (Intel Xeon).", "r²SCAN single point with a core hole, and its absorption at that density, in VASP, 2 runs (167 to 168 atoms): 1,962 to 2,207 s each on 16 vCPUs (AMD EPYC, Intel Xeon).", "r²SCAN single point with half a core hole, and its absorption at that density, in VASP, 2 runs (167 to 168 atoms): 1,401 to 2,826 s each on 16 vCPUs (AMD EPYC).", "LAK single point with a core hole, and its absorption at that density, in VASP, 2 runs (167 to 168 atoms): 2,930 to 3,894 s each on 16 vCPUs (AMD EPYC, Intel Xeon).", "LAK ground state, with core levels and field gradients, in VASP, 2 runs (167 to 168 atoms): 515 to 743 s each on 16 vCPUs (Intel Xeon)."]}